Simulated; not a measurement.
{"formula": "LiAg3TiSe4", "space_group": "P-43m", "property": "spin–orbit splittings at the band edges", "method": {"name": "r²SCAN with spin–orbit coupling", "program": "dft", "known_error": "In our tests on 11 semiconductors with no atom heavier than tellurium, r²SCAN's split-off energies were typically 5% under the measured ones (in Carrier and Wei, arXiv:cond-mat/0403409), while its gaps are usually too narrow, and its spin splittings have had only one test against measurement (Sakano et al., arXiv:1205.3005)."}, "notes": ["The bands, and so the gap, were made self-consistent with spin–orbit coupling, with no atom moved.", "The remaining notes are on the crystal's structure and ground state.", "r²SCAN+rVV10 puts Cu's and Ag's filled d levels too high, so such a compound's gap is typically 0.6 to 1.1 eV too narrow, and can close."], "structure": {"cell": {"a": 6.077}, "sites": [["Li", "1a", 0, 0, 0], ["Ag", "3c", 0, 0.5, 0.5], ["Ti", "1b", 0.5, 0.5, 0.5], ["Se", "4e", 0.2645, 0.2645, 0.2645]], "relaxed_in": "r²SCAN+rVV10", "starting_structure": "a calculated one, made by putting other elements into a structure from the Materials Project or the Crystallography Open Database and relaxing it with the learned potential PET-OMat"}, "values": {"r²SCAN_gap_without_the_coupling_eV": 1.45, "r²SCAN_gap_with_the_coupling_eV": 1.43, "valence_top_at": "R", "conduction_bottom_at": "X", "valence_split_off_energy_eV": 0.064, "valence_spin_splitting_meV": 0, "conduction_spin_splitting_meV": 0, "conduction_spin_splitting_coefficient_α_eV_Å": "under 0.05"}, "ground_state": {"method": "r²SCAN+rVV10", "program": "dft", "energy_above_hull_meV_per_atom": 59, "magnetic_order": "none"}, "notes_on_the_results": {"notes": ["Without the coupling, the valence edge at R is a threefold level. With it, the edge there is fourfold, counting spins, and a twofold level lies 64 meV lower, which is the split-off energy.", "Without the coupling, the conduction edge isn't a threefold level that lies clear of the other bands, so it gets no split-off energy.", "Spins at the valence edge: the band's two branches lie within 1 meV of each other. At R the level is fourfold, or nearly, so no one linear coefficient describes it.", "Spins at the conduction edge: the band's two branches lie within 1 meV of each other. Near X they have no splitting that is linear in k, or one with a coefficient under 0.05 eV Å. The fit gives about 0.027, which is too small to be resolved here."]}, "run_times": {"this_property": ["r²SCAN single point, 2 runs (9 atoms): 8 s (54 k-points) and 11 s (256 k-points) on 4 vCPUs (Intel Xeon).", "r²SCAN single point with band energies, 2 runs (9 atoms, 54 k-points): 9 s (bands at 19 k-points) and 9 s (bands at 13 k-points) on 4 vCPUs (Intel Xeon).", "r²SCAN+SOC single point with band energies (9 atoms, 54 k-points, with a search for the band edges over many further k-points): 16 s on 16 vCPUs (AMD EPYC).", "Together these used 6.7 vCPU-minutes."]}}